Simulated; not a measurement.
{"formula": "Rb3ThPu2Te6", "space_group": "C2/m", "property": "band gap", "method": {"name": "HSE06, without phonons or spin–orbit coupling", "program": "dft", "known_error": "We have no test on such magnets, and in our tests on four magnetic dioxides of actinides HSE06 missed the measured gap by 0.3 eV on average."}, "notes": ["Whether the gap is direct is judged in the zone of the magnetic cell, which is twice as large as the crystal's primitive cell and folds its bands.", "HSE06 with spin–orbit coupling isn't set up here for magnets.", "Spin–orbit coupling, which is left out, splits a partly filled f shell, and may change this gap markedly.", "The remaining notes are on the crystal's structure and ground state.", "A partly filled 5f shell has several states in r²SCAN, and a calculation can end in one that is up to 0.1 eV per atom above the lowest, with another gap and another ranking of the magnetic orders. In our tests, r²SCAN's volumes for metals with moments on plutonium ran from 6% too small to 10% too large.", "The ground state's moments on plutonium are the spins alone, without the orbital moments that spin–orbit coupling brings. The real moments on plutonium, and their order, may be quite different, and in many such metals they vanish.", "r²SCAN+rVV10 can give a metal moments that are too large, or that the real one lacks, and can choose the wrong order."], "caution": "The crystal's structure or ground state is in some doubt; see the notes after the results.", "values": {"band_gap_eV": 0.15, "gap_type": "indirect", "least_direct_gap_eV": 0.35, "band_gap_with_spin_orbit_eV": null}, "structure": {"cell": {"a": 8, "b": 13.926, "c": 8.829, "beta": 107.7}, "sites": [["Rb", "2a", 0, 0, 0], ["Rb", "4g", 0, 0.3311, 0], ["Th", "2d", 0, 0.5, 0.5], ["Pu", "4h", 0, 0.1665, 0.5], ["Te", "4i", 0.2407, 0, 0.7071], ["Te", "8j", 0.2327, 0.3363, 0.7069]], "relaxed_in": "r²SCAN+rVV10", "starting_structure": "a calculated one from the Alexandria database"}, "ground_state": {"method": "r²SCAN+rVV10", "program": "dft", "energy_above_hull_meV_per_atom": 0, "band_gap_eV": 0.0, "band_gap_with_spin_orbit_eV": 0.0, "magnetic_order": "antiferromagnetic"}, "notes_on_the_results": {"notes": ["The remaining notes are on the crystal's structure and ground state.", "Relaxing the crystal in its magnetic order failed or led to another order, so its structure is not its own minimum.", "The ground state's Fermi level lies less than 0.1 eV above a gap of about 0.4 eV, with 2 electrons between them for every 24 atoms. DFT can miss strong correlation in the 5f bands of plutonium, so the real states at the Fermi level may be quite different."]}, "run_times": {"this_property": ["HSE06 single point with band energies, with its SCF unconverged, 2 runs (24 atoms, 6 k-points, bands at 11 k-points, spin-polarised): 4.7 to 8.0 min each on 32 vCPUs (Intel Xeon).", "PBEsol+U single point (24 atoms, 4 k-points, spin-polarised): 9.1 min on 16 vCPUs (Intel Xeon).", "PBEsol+U single point (24 atoms, 4 k-points, spin-polarised): 80 s on 4 vCPUs (Intel Xeon).", "PBEsol+U search for the lowest filling of the orbitals (24 atoms, 4 k-points, spin-polarised, light settings): 11 min on 16 vCPUs (Intel Xeon).", "HSE06 single point with band energies, 2 runs (24 atoms, 6 k-points, spin-polarised): 31 min (bands at 8 k-points) and 34 min (bands at 11 k-points) on 32 vCPUs (Intel Xeon).", "Together these used 47 vCPU-hours."]}}